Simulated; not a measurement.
{"formula": "Ga5As2PS3", "space_group": "Pmm2", "property": "effective masses", "method": {"name": "r²SCAN without spin–orbit coupling or phonons, as the bare bands' conductivity masses, averaged over each edge's carriers at 300 K", "program": "The DFT code and BoltzTraP2 26.3.1", "known_error": "In our tests against HSE06 with spin–orbit coupling, r²SCAN's mean masses were 8% off for the electrons of 12 semiconductors and 13% off for the holes of nine, which were mostly too light."}, "notes": ["A carrier's mass is the harmonic mean over directions.", "The distance to the next band is the least at one k-point, among the states within 0.1 eV of the edge.", "Coordinates of k are in the reciprocal axes of the conventional cell.", "The remaining notes are on the crystal's structure and ground state.", "The gap in r²SCAN is typically 20 to 30% too narrow, by our tests."], "values": {"electron_mass_mₑ": 0.21, "electron_masses_by_direction_mₑ": {"along a": 0.16, "along c": 0.22, "along b": 0.26}, "electron_density_of_states_mass_mₑ": 0.21, "effective_density_of_conduction_states_at_300_K_per_cm3": 2.4e+18, "conduction_bottom_at": "Γ", "distance_to_the_next_conduction_band_eV": 0.6, "hole_mass_mₑ": 0.45, "hole_masses_by_direction_mₑ": {"along a": 0.17, "along c": 1.5, "along b": 24}, "hole_density_of_states_mass_mₑ": 1.3, "effective_density_of_valence_states_at_300_K_per_cm3": 3.7e+19, "valence_top_at": "zone-boundary point k = (0, 0.5, 0)", "distance_to_the_next_valence_band_eV": 0.02}, "structure": {"cell": {"a": 3.853, "b": 11.556, "c": 5.521}, "sites": [["Ga", "1a", 0, 0, 0], ["Ga", "2g", 0, 0.3448, 0.0127], ["Ga", "2h", 0.5, 0.1686, 0.4881], ["As", "2g", 0, 0.174, 0.7508], ["P", "1c", 0.5, 0, 0.2465], ["S", "1b", 0, 0.5, 0.7801], ["S", "2h", 0.5, 0.3373, 0.2628]], "relaxed_in": "r²SCAN", "starting_structure": "a calculated one, made by putting other elements into a structure from the Materials Project or the Crystallography Open Database and relaxing it with the learned potential PET-OMat"}, "ground_state": {"method": "r²SCAN", "program": "dft", "energy_above_hull_meV_per_atom": 17, "magnetic_order": "none"}, "notes_on_the_results": {"notes": ["The valence band comes within 0.02 eV of its top at Γ too."]}, "run_times": {"this_property": ["r²SCAN single point with band energies (11 atoms, 32 k-points, bands at 50 k-points): 28 s on 4 vCPUs (AMD EPYC).", "r²SCAN single point with band energies, 5 runs (11 atoms, 32 k-points): from 16 s (bands at 125 k-points) to 26 s (bands at 248 k-points) on 16 vCPUs (AMD EPYC), summing to 1.7 min.", "BoltzTraP2, band interpolation and Boltzmann transport (11 atoms, 5 bands, 652 irreducible k-points): 16 s on 4 vCPUs (Intel Xeon).", "Together these used 30 vCPU-minutes."]}}